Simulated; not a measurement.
{"defect": "a dangling bond on Ge, backed by three Ge", "passivant": "H", "place": "0.8 Å into the Ge from interface 1, Ge(001) under GeO₂", "stack": "GeO₂ on Ge(001)", "series": ["one dangling bond's passivants (at H98, a dangling bond on Ge, backed by three Ge) in a stack of GeO₂ on Ge(001), by the passivant", "H on the dangling bonds in a stack of GeO₂ on Ge(001)"], "model": "The clean cell has 193 atoms and is 11.4 × 11.4 Å in the plane. It repeats 18 Å of Ge and 11 Å of amorphous GeO₂, with no vacuum. In the plane the Ge has r²SCAN's lattice constant (a = 5.677 Å). The film is one small, fully bonded network of about 3.6 g/cm³, which stands in for the glass. The channel's atoms with one, two and three bonds to O number 4, 4 and 0 at interface 1, and 1, 4 and 3 at interface 2. The cell is one of 48 networks that were annealed by switching bonds under a model of springs, with six H atoms on chosen sorts of site. The learned potential PET-MAD relaxed the lowest, and r²SCAN chose among eight for a low energy, a clean gap, a small field in the channel and a usual density. The cell was aged until 47 anneals and pushes with PET-MAD proposed nothing that r²SCAN put 0.01 eV lower. r²SCAN then relaxed its atoms and its period. A real interface has many local structures, and this is only one.", "method": "Plane-wave PAW DFT in our DFT code, with waves that fade out about a cutoff of 510 eV and end at 561, the one k-point (¼, ¼, ¼) and 0.01 eV of Gaussian smearing. The meta-GGA r²SCAN and the screened hybrid HSE06 each relaxed all the atoms, at a fixed lattice. The learned potential PET-MAD, which knows no charge, relaxed 10 starts of the bare defect and 12 with the passivant, and proposed their forms. Rough neutral single points, and then the relaxed states' orbitals, suggested which charges could be stable with the Fermi level between about -1.6 and 1.6 eV on HSE06's scale below. No charge past ±4 was tried, nor past ±2 in a cell that differs from the clean one only by an O atom or an added H. r²SCAN relaxed the likeliest forms, and any that were built by rule, with the charge +1, 0 or −1 when bare and 0 with the passivant. In each charge that the passivated one held, it also relaxed any new form among the lowest two that another learned potential found from those forms and 32 or more distortions. HSE06 relaxed the lowest of them, and further starts. Each charge's lowest state was then solved again with a free spin and a search for lower electronic states. A charge counts only if it stays at the defect, and its periodic images are removed by this study's own solution of Komsa and Pasquarello's model for layered dielectrics. The single points are only of the charges that HSE06 holds. So small a cell can't show a shallow level. A layer's band edges are calculated apart, in the same functional on a k-mesh, and lined up by the potential at its inner atoms. They are the bulk material's, and lack a thin layer's confinement, though a monolayer's are those of the lone sheet. A crystal's have r²SCAN's shift from spin–orbit coupling, which nothing else has, and a glass's lie in the tails of its bands. No energy has vibrations or temperature.", "known_errors": "Against 10 measured activation energies of H₂'s reaction with dangling bonds and of the H's loss, with zero-point terms, HSE06 was 0.35 eV off on average (16% of their size). That missed our marks, but beat predicting no change between like cases. The others' mean misses were: HISS 0.36 eV (17%), r²SCAN 0.39 eV (18%). At the Si and Ge of a channel, its barriers counted from H₂ in the gas were on average 0.33 eV too low (21%), and its energies to free an H atom 0.48 eV too high (18%). Some of the measured barriers count from H₂ dissolved in the oxide, which could move that first error by 0.1 eV (6%) either way. Those are all in Si, SiGe, SiC or SiO₂, and no other material's, passivant's or step's energy was checked. r²SCAN's anharmonic X–H stretches were on average 2.6% from 12 measured ones, some of them on free surfaces. That failed our check, as it did no better between like cases than predicting no change. Against 10 measured levels of dangling bonds at Si and SiC under SiO₂, HSE06 was 0.58 eV off on average (28% of the gap). That failed our check, as it did no better between like cases than predicting no change. On Si its +1/0 levels were on average 0.31 eV too low (28%), and its 0/−1 levels 0.13 eV too high (12%). On SiC those of a C adatom over a second-layer C, which may not be the measured centre, were 2.01 eV too high (62%). Against 46 measured levels of main-group defects in bulk crystals, placed in the middle of such stacks' channels, HSE06 gave a value for 43, and was 0.13 eV off on average (7% of the gap). That missed our marks, but beat predicting no change between like cases. Against 24 measured levels of transition metals placed likewise, HSE06 was 0.18 eV off on average (13% of the gap). That passed our check. Against 9 measured levels in insulators, which are less surely assigned, HSE06 gave a value for 7, and was 0.54 eV off on average (8% of the insulator's calculated gap), mostly too low. That missed our marks, but beat predicting no change between like cases. Against 36 measured valence offsets at insulators, HSE06 was 0.73 eV off on average (36% of their size), mostly too low. That missed our marks, but beat predicting no change between like cases. HSE06's isotropic hyperfine couplings were a median of 22% from 9 measured ones. That missed our marks, but beat predicting no change between like cases. This stack's HSE06 barrier for holes from Ge into amorphous GeO₂, as a mean over its interfaces, is 0.64 eV (16%) under the median of 3 laboratories' measurements, which span 0.9 eV. A 4×4 k-mesh moved r²SCAN's formation energies of seven defects by up to 0.03 eV (about 1%) in a stack on Si that is 12 Å wide, and a Si vacancy's by 0.18 eV (about 5%) in one of 11 Å. The search for forms had one round unless the method says two, and it can miss a lower one, above all in a glass. After one round, a harder search put some charge over 0.1 eV lower in r²SCAN in 18 of 70 random defects, by 0.55 eV on average (19% of those formation energies) and up to 1.3. After two, a third round did so in 8 of 50 others, by 0.47 eV on average (23% of those formation energies) and up to 1.0. A state with fewer than two unpaired electrons had our DFT code's light search for lower electronic states, and its standard one lowered none of 180 such states. In 139 defects, VASP's r²SCAN levels on the same structures differed by 0.02 eV on average (0.8% of the first layer's HSE06 gap). In 73 cases drawn at random, a wider search from another seed found a passivated form over 0.1 eV lower in r²SCAN for 21, by up to 3.44 eV (74% of its binding energy). In 69 cases, VASP's r²SCAN binding energy on the same structures differed by 0.03 eV on average (0.5%).", "notes": ["The passivated site is the clean stack's own, which was built round this H.", "In each charge the search preferred forms in which the passivant stays as a cap on that atom. One with other bonds can be lower.", "The lone interstitial: In HSE06's charge +1 it brings the new bonds Ge50–H194 and Ge58–H194. In HSE06's charge −1 it brings the new bond Ge58–H194.", "Bare: At a level outside the gap of Ge, one of the two charges would in time give its carrier to those bands. It stays at the defect here, since this thin cell's gap is wider or its own atoms hold it.", "With the passivant: No other charge was run, as no form had an orbital at the defect that could take one in that range. This cell can't show a shallow level."], "conventions": "Edges, levels and orbitals count from each functional's own valence edge of Ge, where that layer comes nearest to the bare defect, though a lone interstitial inside that layer counts from the edge at its own place. A built-in field makes that edge vary with depth, which moves any energy that changes the charge. A binding energy is what it takes to remove the passivant, and a reaction energy is negative where passivation gives energy off. An energy at an edge or at mid-gap has the Fermi level there in Ge, and each defect in its lowest held charge. Atoms keep their numbers in the clean stack, added ones follow those, and z runs across the layers. Each near atom is at its periodic image nearest the defect, so a bond may cross the cell's edge. An IAO charge is an atom's charge in our DFT code's intrinsic atomic orbitals.", "band_edges_eV": {"HSE06": {"Ge": {"valence": 0.0, "conduction": 0.67}, "amorphous GeO₂": {"valence": -3.55, "conduction": 1.64}}, "HISS": {"Ge": {"valence": 0.0, "conduction": 0.93}, "amorphous GeO₂": {"valence": -4.05, "conduction": 2.23}}, "TASK": {"Ge": {"valence": 0.0, "conduction": 0.73}, "amorphous GeO₂": {"valence": -3.13, "conduction": 2.1}}, "r²SCAN": {"Ge": {"valence": 0.0, "conduction": 0.26}, "amorphous GeO₂": {"valence": -2.88, "conduction": 1.06}}, "G₀W₀ from HSE06, in the bulk crystal, on HSE06's scale, with no like correction to the defect's levels": {"known_error": "G₀W₀'s edges aren't shown to be better than the hybrids'.", "Ge": {"valence": -0.51, "conduction": 0.27}}}, "binding_energy_eV": {"against a free H atom": {"with both in charge 0": {"HSE06": 3.03, "HISS": 3.15, "r²SCAN": 3.04}, "at the valence edge": {"HSE06": 3.03, "HISS": 3.15, "r²SCAN": 2.9}, "at mid-gap": {"HSE06": 2.76, "HISS": 3.0, "r²SCAN": 2.77}, "at the conduction edge": {"HSE06": 2.43, "HISS": 2.54, "r²SCAN": 2.64}}, "against interstitial H, as found at one place 6.3 Å into the Ge": {"at the valence edge, where HSE06 gives that the charge +1": {"HSE06": 2.04, "r²SCAN": 1.95}, "at mid-gap, where HSE06 gives that the charge −1": {"HSE06": 2.09, "r²SCAN": 1.95}, "at the conduction edge, where HSE06 gives that the charge −1": {"HSE06": 1.42, "r²SCAN": 1.75}}}, "reaction_energy_at_mid-gap_eV": {"exchanging atoms with H₂ molecules": {"HSE06": -0.49, "HISS": -0.74, "r²SCAN": -0.44}}, "effect on the gap of Ge": {"bare, it has a deep level in the gap; with the passivant, it is neutral across the gap": ["HSE06", "HISS"], "bare, it has the charge −1 across the gap, as a fixed charge or an ionised acceptor; with the passivant, it is neutral across the gap": ["r²SCAN"]}, "lowest_held_charges_as_the_Fermi_level_rises_through_that_gap": {"bare": {"HSE06": ["0", "−1"], "HISS": ["0", "−1"], "TASK": ["−1"], "r²SCAN": ["−1"]}, "passivated": {"HSE06": ["0"], "HISS": ["0"], "r²SCAN": ["0"]}}, "charge_transition_levels_eV": {"bare": {"+1/0": {"HSE06": -0.39, "HISS": -0.3, "TASK": -0.68}, "0/−1": {"HSE06": 0.06, "HISS": 0.32, "TASK": -0.1, "r²SCAN": -0.14}}, "passivated": "No deep level was found."}, "agreement_of_the_functionals": {"spread_of_the_binding_energy_at_mid-gap": "0.24 eV, or 9% of HSE06's binding energy", "all_give_the_reaction_with_the_elements_one_sign": true, "all_give_one_effect_on_the_gap": false}, "bare_at_mid-gap_in_HSE06": [{"charge": "−1", "net_spin_moment_mu_B": 0, "atoms": [{"atom": "Ge93", "bonds_angstrom": {"Ge87": 2.465, "Ge97": 2.485, "Ge82": 2.522}, "bond_angles_degrees": [95.7, 97.2, 98.5], "iao_charge": -0.11, "iao_charge_in_the_clean_stack": 0.02}], "largest_move_of_a_host_atom_angstrom": {"within 5 Å": 0.53, "beyond": 0.05}, "localised_orbitals": [{"eV": -0.26, "spin": "both", "filling": 1.0, "share_on_the_near_atoms": 0.54, "largest_shares": {"Ge93": 0.27, "Ge97": 0.06, "Ge87": 0.06, "Ge92": 0.05}}], "included_correction_for_periodic_images_eV": 0.05}], "passivated_in_HSE06": [{"charge": "0", "net_spin_moment_mu_B": 0, "atoms": [{"atom": "Ge93", "bonds_angstrom": {"H98": 1.528, "Ge87": 2.405, "Ge97": 2.436, "Ge82": 2.459}, "bond_angles_degrees": [106.0, 108.1, 108.6, 109.2, 111.9, 112.9], "iao_charge": 0.02, "iao_charge_in_the_clean_stack": 0.02}, {"atom": "H98", "bonds_angstrom": {"Ge93": 1.528}, "iao_charge": 0.0, "iao_charge_in_the_clean_stack": 0.0}], "distances_across_the_defect_angstrom": {"Ge93–H98": 1.53}, "largest_move_of_a_host_atom_angstrom": {"within 5 Å": 0.0, "beyond": 0.01}, "included_correction_for_periodic_images_eV": 0.0, "near_atoms_angstrom": {"Ge93": [-0.44, -0.43, -0.45], "H98": [0.44, 0.43, 0.45], "Ge97": [-1.76, -1.83, 1.04], "Ge87": [0.84, -1.69, -2.04], "Ge82": [-1.95, 1.06, -1.7], "O182": [1.99, 1.96, 0.98], "O134": [-2.49, -0.49, 1.92], "O150": [1.96, -2.74, 0.82], "Ge94": [2.47, 2.68, -0.57], "O183": [-0.95, -2.83, 2.26], "Ge96": [2.7, -2.61, -0.79], "Ge78": [2.15, -0.23, -3.46], "O139": [-0.86, 0.5, 4.0], "Ge127": [1.78, 2.81, 2.48], "O164": [0.29, 3.7, 2.22], "O133": [1.57, 1.71, 3.8], "O192": [4.35, -0.06, 1.0], "Ge79": [-0.69, -3.19, -3.2], "Ge74": [-3.48, -0.32, -3.07]}}], "hydrogen's_vibrations_in_r²SCAN": {"charge": "0", "stretches_with_only_that_bond's_atoms_moving_per_cm": [{"bond": "Ge93–H98", "length_angstrom": 1.527, "with_H": {"harmonic": 2117, "anharmonic_fundamental": 2045}, "with_D": {"harmonic": 1507, "anharmonic_fundamental": 1471}}], "harmonic_modes_of_its_H_with_all_other_atoms_held_per_cm": [554, 562, 2103], "their_zero_point_energy_eV": {"H": 0.2, "D": 0.141}}, "run_times": ["r²SCAN relaxation in our DFT code, 40 runs (192 to 194 atoms): 80 to 2,552 s each on 16 vCPUs (AMD EPYC, AMD EPYC 9755, Intel Xeon).", "search of the defect's forms with the learned potential PET-MAD, 4 runs (192 to 194 atoms): 100 to 215 s each on 16 vCPUs (AMD EPYC, Intel Xeon).", "r²SCAN single point with a search for lower states in our DFT code, 10 runs (192 to 194 atoms): 159 to 633 s each on 16 vCPUs (AMD EPYC, Intel Xeon, Intel Xeon Platinum 8488C).", "r²SCAN rough single points on the proposed forms in our DFT code, 7 runs (192 to 194 atoms): 48 to 159 s each on 16 vCPUs (AMD EPYC, Intel Xeon).", "HSE06 relaxation in our DFT code, 5 runs (193 to 194 atoms): 317 to 1,253 s each on 32 vCPUs (AMD EPYC, AMD EPYC 9755, Intel Xeon).", "HSE06 single point with a search for lower states in our DFT code, 4 runs (192 to 193 atoms): 44 to 48 s each on one H200.", "HSE06 relaxation in our DFT code, 3 runs (192 to 193 atoms): 18 to 29 s each on one H200.", "HSE06 relaxation in our DFT code, 3 runs (192 to 194 atoms): 19 to 55 s each on one H100.", "HSE06 single point with a search for lower states in our DFT code, 4 runs (192 to 194 atoms): 42 to 49 s each on one H100.", "HISS single point with a search for lower states in our DFT code (192 atoms): 79 s on one H100.", "HISS single point with a search for lower states in our DFT code, 4 runs (192 to 193 atoms): 57 to 104 s each on one H200.", "TASK single point with a search for lower states in our DFT code, 4 runs (192 to 193 atoms): 150 to 409 s each on 16 vCPUs (AMD EPYC).", "relaxations with a learned potential, and not DFT, 7 runs (193 to 194 atoms): 5 to 12 s each on one shared H100.", "r²SCAN displacements of hydrogen in our DFT code (193 atoms): 392 s on 16 vCPUs (AMD EPYC)."]}